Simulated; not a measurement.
{"formula": "Ti3Ta3B4", "space_group": "Amm2", "property": "magnetic ground state among collinear orders", "method": {"name": "r²SCAN", "program": "dft", "known_error": "On metals with no moment on V to Ni or in an f shell in our tests, it told rightly whether a magnet has a net moment or is an antiferromagnet in 4 of 7, gave moments to 7 of 18 that have no magnetic order, and made weak magnets' moments several times too large. Its competing phases and elements may have used any of our builds. Put on one zero, their energies agreed within 0.13 meV per atom in nine of ten, but about one magnetic run in fifty ended in another state."}, "notes": ["The moments are spins alone, and a site's is that within a sphere whose radius is about 0.4 of its atom's shortest bond.", "A label such as Ti1 counts that element's sites, in the structure's order.", "The values with spin–orbit coupling rest on a further run, with no atom moved and the spins started along c. All the others leave it out."], "caution": "Some of these results are doubtful; see the notes after them.", "structure": {"cell": {"a": 3.233, "b": 8.587, "c": 8.68}, "sites": [["Ti", "2a", 0, 0, 0], ["Ti", "4e", 0.5, 0.2482, 0.0718], ["Ta", "2a", 0, 0, 0.643], ["Ta", "4d", 0, 0.18, 0.3222], ["B", "2b", 0.5, 0, 0.2158], ["B", "2b", 0.5, 0, 0.4303], ["B", "4e", 0.5, 0.1059, 0.8214]], "relaxed_in": "r²SCAN", "starting_structure": "a calculated one from the Alexandria database"}, "values": {"magnetic_order": "ferromagnetic", "kind_of_order_is_decided_in_this_method": false, "net_moment_μB_per_formula_unit": 0.44, "magnetisation_T": 0.042, "site_moments_μB": {"Ti1": 0.07, "Ti2": 0.08}, "spin_polarisation_at_fermi_level_percent": -10, "with_spin_orbit": {"sizes_of_spin_moments_μB": {"Ti": 0.15}, "net_spin_moment_μB_per_formula_unit": 0.86}, "without_it_on_the_same_k_points": {"sizes_of_spin_moments_μB": {"Ti": 0.16}, "net_spin_moment_μB_per_formula_unit": 0.91}}, "ground_state": {"method": "r²SCAN", "program": "dft", "energy_above_hull_meV_per_atom": 27}, "notes_on_the_results": {"notes": ["The polarisation is averaged over about 0.1 eV, and is negative since it favours the minority spin.", "The magnetic order is undecided, since the lowest states are too close to rank with confidence. One of them has no moments, and the values are for another. DFT often gives a metal weak moments that the real one lacks, so this one's may not be real.", "This is the lowest state found from nine collinear starts. With the full k-points, and relaxed only where that promised a gain, the best other state, which has no moments, lies 0.3 meV per Ti higher.", "Its states at the Fermi level have no value with spin–orbit coupling, since the ground state and the further runs with it and without it don't all have the same net moment, which may or may not be the coupling's doing."]}}